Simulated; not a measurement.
{"material": "amorphous SiO₂/largely crystalline HfO₂ with an oxide layer of 50% Ba and 50% Te", "family": "dipole layers between amorphous silica and largely crystalline hafnia", "design": {"dopant": "Te", "codopant": "Ba", "share": 50}, "added_cations_1e14_per_cm2": {"Ba": 3.63, "Te": 3.63}, "method": "Learned potentials made this structure. NEP89 quenched the two films, and PET-MAD relaxed them, and then, with every mass set to 25 u, melted the middle of the stack at 5000 K, held it at 3200 K for 4.5 ps, cooled it to 1400 K in 9 ps and then to 100 K, and relaxed it. r²SCAN at 500 eV (PAW, Γ point, dipole correction) then relaxed it for up to 12 steps, towards 0.12 eV/Å. Atoms tagged 0 stayed where the potentials put them, and those tagged 2 moved as one body. The undoped stacks' and crystalline oxides' values were calculated beforehand in the DFT code, with the same PAW files. A threshold shift is the vacuum step of a blank, which is the same stack with a layer of HfO₂, less this stack's.", "check_against_measurements": "This method missed its check: for six elements, differences between mean shifts were 0.32 V off, where 0.25 was allowed and predicting no change gives 0.44. That supports a large change's direction, and not its size. The other quantities are unchecked. No measured shift was compared for Ba. No measured shift was compared for Te.", "limits": "There is no silicon channel, gate metal or fixed charge, and the layer was put at the interface by hand. The potentials have no explicit long-range electrostatics. PET-MAD's energies favour large dipoles more than r²SCAN's do, so it probably exaggerates differences between layers. The slab's free faces can set its gap. The melt's height is fixed by an assumed volume for each oxide, which the added thickness mostly repeats.", "note": "This is one small glass. Its step scatters from glass to glass by 0.6 to 1.2 V, depending on the layer, so only the mean of many is a prediction. A state's shares are as the DFT code divides it among the atoms, and another division would give other shares.", "zero_of_the_shifts": "The blank only adds HfO₂ to HfO₂, which should shift nothing, yet its vacuum step lies 0.26 ± 0.05 V from that of the stack with no layer, for an unknown cause. So the zero of these shifts is unsure by about that much, and those from the blank were mostly more negative than the measured ones.", "threshold_shift_of_all_cells_V": {"mean": -1.042, "standard_error": 0.08, "cells": 127, "mean_from_the_stack_with_no_layer": -0.766}, "r2SCAN": {"vacuum_step_hafnia_less_silica_eV": -0.09, "slab_gap_eV": 3.487, "highest_filled_state_shares": {"Si": 0.03, "O": 0.94, "Hf": 0.02, "Te": 0.0, "Ba": 0.01}, "lowest_empty_state_shares": {"Si": 0.03, "O": 0.47, "Hf": 0.01, "Te": 0.48, "Ba": 0.01}, "threshold_shift_V": -2.312, "largest_force_left_eV_per_angstrom": 0.208, "dopants": {"Ba": {"effective_coordination_number": 4.82, "oxygen_bond_angstrom": 2.673, "share_of_its_oxygens_on_Si": 0.5, "share_of_its_oxygens_on_Hf": 0.45}, "Te": {"effective_coordination_number": 3.12, "oxygen_bond_angstrom": 1.915, "share_of_its_oxygens_on_Si": 0.45, "share_of_its_oxygens_on_Hf": 0.18}}, "Si_O_Si_bridges": 41, "oxygens_on_one_Si": 14, "O_O_bonds": 0}, "structure_from_the_learned_potentials": {"cell_angstrom": [10.5, 10.5, 30.0], "elements": "Si O O O O O Si Si Si O O Si O O O O Si O Si O O Si Si O O O Si O O Si O O Si Si O Si O Si O O Si Si Si O O O O O Si O O O O O O O O O Si O O O Si O Si O Si O O O Si O Hf Hf Hf O O O O O O O O O O O O Hf Hf Hf O O Hf Hf Hf O Hf Hf O Hf Hf O O O O O Hf O O O Hf Hf O Hf O O O Hf O Hf O O O O O O O O Hf O O O O O O Hf Hf Hf O Hf O O O O O O Te Ba Te Te O O Ba O O O O Ba Te Ba O O O O", "tags": "11100010111010010101100000010100011110001100100101010010101101101001010122221122211221111112112221212121112211112111221221111222221221212221112211111111111111111111", "positions_angstrom": [[7.576, 5.078, 10.994], [8.849, 5.311, 9.941], [4.39, 10.066, 10.042], [1.648, 9.165, 5.634], [3.771, 7.743, 5.256], [7.476, 1.032, 5.897], [3.25, 2.479, 12.062], [8.667, 5.42, 8.31], [6.82, 4.263, 13.684], [2.116, 1.413, 11.576], [6.774, 3.798, 10.415], [5.131, 8.196, 6.043], [9.758, 9.1, 13.502], [7.151, 5.95, 8.19], [3.136, 3.356, 7.2], [5.085, 8.319, 11.887], [9.757, 3.975, 6.288], [7.951, 4.773, 12.537], [4.71, 3.02, 7.172], [4.559, 2.489, 11.155], [1.839, 4.296, 9.403], [0.182, 9.459, 6.25], [2.316, 7.725, 5.953], [6.136, 0.165, 7.92], [9.752, 8.157, 5.913], [8.655, 4.036, 7.477], [6.038, 0.501, 6.36], [3.81, 2.047, 13.497], [9.465, 2.635, 5.483], [1.286, 4.374, 10.961], [4.958, 1.707, 6.234], [1.26, 6.576, 5.533], [10.224, 6.617, 6.098], [3.786, 8.828, 10.97], [4.427, 5.435, 19.738], [5.785, 2.576, 10.143], [7.341, 10.39, 14.095], [5.891, 5.716, 7.202], [1.317, 1.88, 8.501], [0.708, 3.971, 7.005], [5.922, 10.297, 9.479], [4.55, 5.384, 16.833], [0.189, 0.71, 8.66], [9.818, 6.382, 7.669], [7.749, 8.45, 12.249], [0.458, 9.828, 7.826], [9.933, 0.17, 5.534], [6.522, 1.122, 10.243], [9.016, 1.282, 6.251], [0.2, 3.116, 11.09], [6.062, 6.858, 6.028], [0.012, 0.49, 10.247], [9.345, 1.273, 7.871], [4.539, 5.926, 8.093], [3.55, 7.578, 9.916], [2.402, 7.455, 7.563], [6.704, 6.45, 10.9], [9.585, 5.311, 5.36], [0.505, 1.558, 11.435], [0.871, 5.802, 11.45], [4.741, 8.423, 7.614], [2.541, 3.936, 11.966], [8.129, 8.932, 13.805], [5.104, 2.772, 8.716], [6.568, 8.01, 11.261], [5.697, 9.625, 5.537], [1.774, 3.389, 8.07], [7.422, 4.498, 15.174], [5.662, 4.224, 6.602], [5.196, 1.174, 15.416], [3.788, 7.325, 8.37], [6.74, 8.953, 9.921], [4.465, 4.588, 24.304], [7.965, 9.841, 24.322], [6.214, 1.924, 23.207], [7.965, 0.809, 22.93], [2.75, 7.453, 21.003], [4.743, 3.763, 16.397], [6.216, 8.547, 24.691], [4.466, 3.336, 22.719], [7.968, 8.59, 22.737], [4.621, 10.338, 18.937], [6.203, 10.035, 20.906], [6.212, 5.736, 24.736], [6.211, 0.49, 24.743], [4.553, 2.442, 19.144], [6.283, 2.156, 21.089], [2.475, 6.035, 19.426], [4.49, 8.87, 20.487], [6.269, 6.221, 19.613], [2.503, 9.929, 20.229], [4.465, 0.808, 22.922], [7.943, 4.5, 17.088], [1.021, 3.294, 20.555], [4.464, 9.843, 24.319], [0.964, 0.81, 22.923], [0.964, 4.59, 24.309], [7.854, 3.434, 20.566], [4.467, 8.588, 22.735], [6.193, 0.989, 19.406], [7.963, 4.588, 24.307], [1.231, 2.1, 18.995], [2.714, 0.493, 24.74], [7.588, 10.225, 18.795], [6.238, 7.525, 21.151], [8.196, 5.021, 19.339], [2.716, 7.178, 23.216], [9.711, 3.296, 24.682], [9.816, 9.896, 20.341], [4.899, 7.722, 18.974], [4.451, 3.71, 20.71], [0.898, 8.744, 20.639], [9.718, 8.549, 24.692], [7.971, 8.994, 20.513], [9.657, 2.55, 20.994], [0.961, 7.561, 18.968], [7.965, 6.064, 22.924], [9.714, 1.927, 23.211], [0.557, 4.993, 19.465], [9.716, 7.18, 23.217], [2.716, 5.737, 24.737], [9.674, 0.113, 15.653], [7.887, 7.594, 19.061], [9.134, 6.007, 17.147], [2.781, 2.109, 21.072], [2.716, 3.297, 24.675], [0.96, 3.336, 22.725], [9.716, 0.492, 24.744], [2.715, 1.926, 23.205], [7.964, 3.337, 22.722], [10.198, 1.079, 12.748], [9.714, 5.737, 24.737], [0.966, 6.061, 22.923], [7.498, 2.587, 18.709], [0.965, 8.587, 22.735], [9.677, 6.467, 19.003], [0.964, 9.843, 24.318], [6.215, 7.179, 23.215], [6.213, 3.295, 24.676], [2.988, 1.132, 19.165], [2.562, 4.587, 20.869], [9.584, 3.33, 16.551], [4.466, 6.062, 22.918], [2.715, 8.549, 24.689], [6.902, 2.562, 13.51], [3.131, 5.47, 17.633], [3.545, 2.386, 15.739], [0.132, 8.094, 11.119], [10.446, 3.634, 14.836], [5.845, 1.015, 13.58], [6.076, 5.504, 17.601], [9.705, 7.362, 21.028], [9.646, 1.01, 17.992], [4.557, 6.526, 15.728], [6.307, 4.681, 20.996], [1.422, 4.686, 15.11], [5.388, 4.789, 13.316], [3.356, 6.16, 13.533], [0.402, 0.071, 14.31], [6.176, 8.503, 16.733], [0.97, 1.998, 14.888], [7.683, 7.924, 14.902], [2.485, 8.949, 11.839], [3.064, 1.169, 17.104]]}, "structure_after_r2SCAN": {"cell_angstrom": [10.5, 10.5, 30.0], "elements": "Si O O O O O Si Si Si O O Si O O O O Si O Si O O Si Si O O O Si O O Si O O Si Si O Si O Si O O Si Si Si O O O O O Si O O O O O O O O O Si O O O Si O Si O Si O O O Si O Hf Hf Hf O O O O O O O O O O O O Hf Hf Hf O O Hf Hf Hf O Hf Hf O Hf Hf O O O O O Hf O O O Hf Hf O Hf O O O Hf O Hf O O O O O O O O Hf O O O O O O Hf Hf Hf O Hf O O O O O O Te Ba Te Te O O Ba O O O O Ba Te Ba O O O O", "tags": "11100010111010010101100000010100011110001100100101010010101101101001010122221122211221111112112221212121112211112111221221111222221221212221112211111111111111111111", "positions_angstrom": [[7.641, 5.104, 10.991], [8.891, 5.337, 9.924], [4.483, 10.083, 10.062], [1.648, 9.165, 5.634], [3.771, 7.743, 5.256], [7.476, 1.032, 5.897], [3.351, 2.264, 12.079], [8.667, 5.42, 8.31], [7.306, 4.212, 13.793], [2.217, 1.331, 11.344], [6.83, 3.816, 10.436], [5.131, 8.196, 6.043], [9.99, 9.25, 13.314], [7.151, 5.95, 8.19], [3.136, 3.356, 7.2], [5.213, 8.339, 11.87], [9.757, 3.975, 6.288], [8.115, 4.918, 12.512], [4.71, 3.02, 7.172], [4.678, 2.485, 11.199], [1.944, 4.272, 9.409], [0.182, 9.459, 6.25], [2.316, 7.725, 5.953], [6.136, 0.165, 7.92], [9.752, 8.157, 5.913], [8.655, 4.036, 7.477], [6.038, 0.501, 6.36], [3.809, 1.618, 13.455], [9.465, 2.635, 5.483], [1.455, 4.302, 11.0], [4.958, 1.707, 6.234], [1.26, 6.576, 5.533], [10.224, 6.617, 6.098], [3.888, 8.849, 10.992], [5.093, 6.014, 19.627], [5.839, 2.591, 10.128], [7.499, 10.334, 14.009], [5.891, 5.716, 7.202], [1.317, 1.88, 8.501], [0.708, 3.971, 7.005], [5.997, 10.315, 9.482], [5.185, 5.81, 16.71], [0.189, 0.71, 8.66], [9.818, 6.382, 7.669], [7.931, 8.442, 12.142], [0.458, 9.828, 7.826], [9.933, 0.17, 5.534], [6.623, 1.155, 10.189], [9.016, 1.282, 6.251], [0.297, 3.111, 11.033], [6.062, 6.858, 6.028], [-0.007, 0.494, 10.247], [9.345, 1.273, 7.871], [4.539, 5.926, 8.093], [3.6, 7.612, 9.918], [2.402, 7.455, 7.563], [6.723, 6.452, 10.9], [9.585, 5.311, 5.36], [0.612, 1.559, 11.383], [1.104, 5.742, 11.505], [4.741, 8.423, 7.614], [2.642, 3.757, 12.039], [8.41, 8.941, 13.664], [5.104, 2.772, 8.716], [6.684, 8.032, 11.222], [5.697, 9.625, 5.537], [1.774, 3.389, 8.07], [7.938, 4.664, 15.197], [5.662, 4.224, 6.602], [5.803, 1.595, 15.288], [3.788, 7.325, 8.37], [6.827, 8.966, 9.876], [5.155, 5.186, 24.177], [8.655, 10.439, 24.195], [6.905, 2.522, 23.08], [8.655, 1.407, 22.803], [3.431, 8.042, 20.867], [5.215, 4.15, 16.487], [6.907, 9.144, 24.565], [5.156, 3.933, 22.592], [8.659, 9.188, 22.61], [5.293, 10.92, 18.794], [6.879, 10.607, 20.764], [6.903, 6.334, 24.61], [6.902, 1.088, 24.616], [5.239, 3.002, 19.042], [6.996, 2.714, 20.955], [3.136, 6.613, 19.316], [5.157, 9.456, 20.348], [6.938, 6.774, 19.506], [3.164, 10.506, 20.069], [5.155, 1.406, 22.795], [8.549, 4.894, 17.088], [1.693, 3.862, 20.427], [5.155, 10.44, 24.192], [1.655, 1.407, 22.796], [1.655, 5.188, 24.183], [8.534, 3.998, 20.47], [5.158, 9.186, 22.609], [6.873, 1.548, 19.27], [8.654, 5.186, 24.181], [1.896, 2.673, 18.868], [3.405, 1.09, 24.613], [8.265, 10.783, 18.659], [6.939, 8.097, 21.015], [8.862, 5.597, 19.27], [3.407, 7.776, 23.09], [10.402, 3.894, 24.556], [10.49, 10.468, 20.204], [5.597, 8.307, 18.851], [5.117, 4.284, 20.587], [1.564, 9.312, 20.508], [10.408, 9.146, 24.566], [8.65, 9.545, 20.379], [10.337, 3.121, 20.877], [1.617, 8.129, 18.83], [8.656, 6.662, 22.797], [10.404, 2.525, 23.084], [1.22, 5.562, 19.358], [10.407, 7.777, 23.091], [3.407, 6.335, 24.61], [9.87, 0.174, 15.61], [8.564, 8.149, 18.899], [9.79, 6.4, 17.037], [3.464, 2.684, 20.935], [3.406, 3.895, 24.548], [1.651, 3.934, 22.599], [10.406, 1.09, 24.617], [3.405, 2.523, 23.079], [8.655, 3.934, 22.595], [10.443, 1.235, 12.808], [10.405, 6.335, 24.611], [1.657, 6.659, 22.796], [8.181, 3.191, 18.55], [1.656, 9.185, 22.609], [10.344, 7.008, 18.831], [1.655, 10.441, 24.191], [6.906, 7.777, 23.089], [6.904, 3.892, 24.55], [3.66, 1.721, 19.023], [3.236, 5.157, 20.745], [10.177, 3.718, 16.497], [5.157, 6.659, 22.792], [3.405, 9.147, 24.563], [7.765, 2.59, 13.601], [3.798, 6.112, 17.52], [4.177, 2.849, 15.521], [0.344, 8.013, 11.098], [10.993, 3.777, 14.787], [6.384, 1.304, 13.501], [6.702, 5.99, 17.483], [10.378, 7.948, 20.893], [10.374, 1.441, 17.848], [5.194, 6.754, 15.43], [6.97, 5.239, 20.878], [2.049, 4.7, 15.074], [5.725, 4.244, 13.568], [3.824, 6.066, 13.486], [0.629, 0.151, 14.3], [6.907, 8.987, 16.659], [1.251, 2.033, 15.007], [8.117, 7.932, 14.799], [2.597, 8.977, 11.861], [3.648, 1.769, 16.937]]}, "run_times": ["melt and quench of 2 cells with the learned potential PET-MAD, 64 runs (164 atoms): 2,436 to 5,922 s each on 4 vCPUs (AMD EPYC, Intel Xeon).", "r²SCAN relaxation, 127 runs (164 atoms): 134 to 1,048 s each on 16 vCPUs (AMD EPYC, Intel Xeon).", "HSE06 single point, 4 runs (164 atoms): 400 to 877 s each on 16 vCPUs (AMD EPYC, Intel Xeon)."]}